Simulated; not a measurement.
{"formula": "MnI2", "space_group": "P-3m1", "property": "relaxed structure and ground state", "method": {"name": "r²SCAN+U+rVV10 (U = 1.7 eV on Mn)", "program": "dft", "spin_orbit_shift_from": {"band gap": "r²SCAN+U+rVV10+SOC", "formation energy": "r²SCAN+U+rVV10+SOC"}, "in_general": "The crystal is relaxed with density functional theory in a plane-wave PAW code, using r²SCAN+U+rVV10, with spin. That is r²SCAN, a meta-GGA functional, with the nonlocal rVV10 term for dispersion forces and Dudarev's U of 1.4 eV on Ti, 1 eV on V, 1 eV on Cr, 1.7 eV on Mn, 2.5 eV on Fe, 2.3 eV on Co, 2.4 eV on Ni, 2.7 eV on Mo and 3 eV on W. DFT starts from a learned potential's guess (PET-MAD or PET-OMat) where that lies near the starting structure, and from the starting structure too where the guess goes far. A few collinear magnetic orders are tried wherever a moment survives, and the relaxation keeps the starting symmetry unless such an order, or an order of the orbitals, lowers it. All this is at 0 K, for perfectly ordered crystals, without zero-point energy or spin–orbit coupling. Each U acts on the metal's d orbitals, made orthogonal to its neighbours' orbitals. Shinagawa et al. fitted the values to oxides' enthalpies and cathodes' voltages (2026, arXiv:2611.35542), and we refitted V's and Fe's to measured enthalpies, since theirs act on other orbitals and are too strong on these. With a U the d electrons can settle in several states. So where a magnetic ion's electrons have a choice of orbitals, or a magnet has little or no gap, the DFT code searches for the lowest state within the cell. Where its orbitals have less symmetry than the crystal, the atoms are free to follow. Bonding puts some charge into orbitals that are formally empty, most often under 0.4 of an electron for each orbital and spin, but up to about 0.75 in those that point at the anions around trivalent or tetravalent Mn or Ni. So a d shell's printed occupations add up to more than its ion's count, by about 0.3 for a divalent ion in an oxide, 1 for a trivalent one, 2 for a tetravalent one, and 2 to 4.5 where it is formally empty.", "caveats": ["The reference energies of O₂, F₂, Cl₂ and each metal with a U, and most values of U, were fitted to measured formation enthalpies, which may have included this crystal's."]}, "structure": {"cell": {"a": 4.144, "c": 6.843}, "sites": [["Mn", "1a", 0, 0, 0], ["I", "2d", "1/3", "2/3", 0.2438]], "relaxed_in": "r²SCAN+U+rVV10 (U = 1.7 eV on Mn)", "starting_structure": "a calculated one from the Materials Project", "before_relaxation": {"space_group": "P-3m1", "cell": {"a": 4.169, "c": 7.146}, "sites": [["Mn", "1a", 0, 0, 0], ["I", "2d", "1/3", "2/3", 0.2309]]}}, "values": {"volume_Å3_per_atom": 33.91, "density_g_per_cm3": 5.04, "formation_energy_eV_per_atom": -0.849, "band_gap_eV": 2.82, "least_direct_gap_eV": 3.05, "formation_energy_with_spin_orbit_eV_per_atom": -0.831, "band_gap_with_spin_orbit_eV": 2.5, "magnetic_order": "antiferromagnetic", "net_spin_moment_μB_per_formula_unit": 0.0, "largest_atomic_spin_moment_μB": 4.63}, "measured": ["Measured at an unlisted temperature: a = 4.160 Å and c = 6.820 Å (Wyckoff, Crystal Structures, volume 1, 1963; COD 9009110). The relaxed volume is 0.4% smaller. Only the cell is compared, since that entry's coordinates are uncertain."], "notes_on_the_results": {"notes": ["Relaxed MnI₂: space group P-3m1, 3 atoms in the primitive cell, 33.91 Å³ per atom, 5.04 g/cm³", "Neighbours: Mn has 6 I at 2.92 Å [MnI₆ octahedron]. I has 3 Mn at 2.92 Å.", "The strongest bonds, judged by their lengths, form layers, and the shortest contact between those is I–I at 4.25 Å.", "Formation energy: −0.849 eV per atom, from Mn's fitted energy and solid I₂ (space group Cmce).", "Magnetism: antiferromagnetic, with no net moment. Spins are parallel out to 4.14 Å, and opposed in all of the Mn–Mn pairs at 6.84 Å and in none at 7.18 Å. The spins form alternating (001) layers, 6.8 Å apart. The moments within atomic spheres, whose radii are about 0.4 of each atom's shortest bond and so grow with it, are Mn ±4.63, I ±0.06 μB.", "This is the lowest state found from six collinear starts. On the structure relaxed from parallel spins, rougher runs with fewer k-points give the states these energies in meV per Mn, by the share of Mn–Mn pairs that are opposed: this order (none at 4.15 Å, all at 6.85 Å and none at 7.18 Å), −1.3; parallel, 0; 2/3 at 4.15 Å, none at 6.85 Å and 1/3 at 7.18 Å, +1.7; 2/3 at 4.15 Å, all at 6.85 Å and 1/3 at 7.18 Å, +1.8. With each relaxed and with the full k-points, this state lies 1.3 meV per Mn below parallel spins. The list leaves out further states, from +2.3 up.", "Occupations of the d shells' natural orbitals, out of 1 for each spin, with U = 1.7 eV on Mn: Mn, majority 1.00 × 5 and minority 0.11 × 2, 0.02 × 3.", "Band gap (r²SCAN+U+rVV10): 2.82 eV, indirect. The least direct gap is 3.05 eV. That is in the zone of the magnetic cell, which is twice as large as the crystal's primitive cell and folds its bands.", "Band gap in r²SCAN+U+rVV10, with spin–orbit coupling: 2.50 eV, against 2.82 eV without it.", "Spin moments in μB with the coupling (and without it, on the same k-mesh), given without their signs, and started from the ground state's own along c: Mn 4.63 (4.63). Orbital moments aren't counted.", "In r²SCAN+U+rVV10 the coupling raises the formation energy by 0.018 eV per atom, to −0.831."]}, "run_times": {"this_calculation": ["r²SCAN+U+rVV10 single point, 9 runs (spin-polarised): from 4 s (3 atoms, 72 k-points, light settings) to 8 s (3 atoms, 192 k-points, light settings) on 4 vCPUs, summing to 56 s.", "r²SCAN+U+rVV10 single point, 2 runs (12 atoms, spin-polarised, light settings): 5 s (48 k-points) and 5 s (36 k-points) on 16 vCPUs (AMD EPYC).", "r²SCAN+U+rVV10 relaxation, 2 runs (3 atoms, 144 k-points, spin-polarised): 9 s (7 steps) and 9 s (2 steps) on 4 vCPUs.", "r²SCAN+U+rVV10 relaxation, 2 runs (spin-polarised): 6 s (6 atoms, 225 k-points, 5 steps) and 8 s (3 atoms, 450 k-points, 4 steps) on 16 vCPUs (Intel Xeon).", "r²SCAN+U+rVV10 single point with band energies (6 atoms, 225 k-points, bands at 60 k-points, spin-polarised): 8 s on 16 vCPUs (AMD EPYC).", "r²SCAN+U+rVV10 single point with band energies (6 atoms, 225 k-points, bands at 20 k-points, spin-polarised): 13 s on 4 vCPUs (AMD EPYC).", "r²SCAN+U+rVV10+SOC single point with band energies (6 atoms, 36 k-points, bands at 7 k-points): 64 s on 4 vCPUs (AMD EPYC).", "r²SCAN+U+rVV10+SOC single point with band energies (6 atoms, 36 k-points, with a search for the band edges over many further k-points): 1.9 min on 16 vCPUs (Intel Xeon).", "Together these used 49 vCPU-minutes."]}}